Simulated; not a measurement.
{"formula": "LaCoS3", "space_group": "Pnma", "property": "Bader charges", "method": {"name": "r²SCAN, with Bader's analysis of the density", "program": "our DFT code", "known_error": "In our tests on over 100 crystals, our DFT code's and VASP's mean charges of an element differed by 0.01 e in the median, and by about 0.3 e at most, in perchlorates, where our DFT code's match a calculation with all the electrons."}, "notes": ["Sites are numbered by element in the order of the structure's list, and are given only where an element's atoms differ by 0.05 e or more.", "A Bader charge is not an oxidation state: in a salt it's usually smaller, and in an alloy it also counts how the atoms share the space.", "Our own script averages the atoms' charges, and gives any maximum of the density on a bond between two like atoms of a non-metal or metalloid to those atoms."], "caution": "The crystal's structure or ground state is in some doubt; see the notes after the results.", "structure": {"cell": {"a": 7.717, "b": 3.703, "c": 13.017}, "sites": [["La", "4c", 0.0943, 0.25, 0.17], ["Co", "4c", 0.3383, 0.25, 0.9506], ["S", "4c", 0.1972, 0.25, 0.7939], ["S", "4c", 0.3297, 0.25, 0.5011], ["S", "4c", 0.4941, 0.25, 0.0951]], "relaxed_in": "r²SCAN", "starting_structure": "a calculated one from the Alexandria database"}, "values": {"mean_charges_e": {"La": 1.88, "Co": 0.82, "S": -0.9}, "charges_of_unlike_sites_e": {"S1": -1.1, "S2": -0.91, "S3": -0.69}, "mean_basin_volumes_Å3": {"La": 19.3, "Co": 9.7, "S": 21.3}}, "ground_state": {"method": "r²SCAN", "program": "our DFT code", "energy_above_hull_meV_per_atom": 71, "magnetic_order": "none"}, "notes_on_the_results": {"notes": ["The remaining notes are on the crystal's structure and ground state.", "In r²SCAN, a gap as narrow as this crystal's is often half the real one, or less."]}, "run_times": {"this_property": ["Our DFT code, r²SCAN single point with Bader charges (20 atoms, 112 k-points): 55 s on 4 vCPUs (AMD EPYC)."]}}